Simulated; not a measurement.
{"formula": "PdO2", "space_group": "P6_3mc", "property": "relaxed structure and formation energy", "method": {"name": "r²SCAN+rVV10", "program": "dft", "known_error": "On layered crystals in our tests, it missed measured formation enthalpies by 0.08 eV per atom and volumes by 1.9% on average. Its competing phases and elements may have used any of our builds. Put on one zero, their energies agreed within 0.13 meV per atom in nine of ten, but about one magnetic run in fifty ended in another state."}, "notes": ["A learned potential took the relaxation's first steps, and DFT finished it. No distortion of lower symmetry was looked for, except any that an order of spins or orbitals brings, so the crystal may be unstable against one.", "The hull is built from a list of measured and predicted phases of these elements, in the same method. Most of those were relaxed by a learned potential and then loosely by DFT, which in a few left the potential's cell as it was.", "In our tests the cohesive energies of 22 transition metals missed by 0.4 eV per atom on average, and a compound carries its elements' errors in proportion.", "A label such as O1 counts that element's sites, in the structure's order.", "The formation energy is relative to fcc Pd (ferromagnetic in r²SCAN+rVV10, unlike the real metal; the moments lower that metal by about 10 meV per Pd atom) and O₂ molecules.", "In our tests on compounds of Rh, Ir, Pd, Pt or Au with oxygen or a halogen, the gap in r²SCAN+rVV10 was typically 30 to 50% narrower than HSE06's, which may itself be too wide."], "structure": {"cell": {"a": 3.049, "c": 8.374}, "sites": [["Pd", "2b", "1/3", "2/3", 0], ["O", "2a", 0, 0, 0.1157], ["O", "2b", "1/3", "2/3", 0.3844]], "relaxed_in": "r²SCAN+rVV10", "before_relaxation": {"source": "a calculated one from the Alexandria database", "space_group": "P6_3mc", "cell": {"a": 3.105, "c": 9.544}, "sites": [["Pd", "2b", "1/3", "2/3", 0], ["O", "2a", 0, 0, 0.1029], ["O", "2b", "1/3", "2/3", 0.3971]]}}, "values": {"formation_energy_eV_per_atom": -0.474, "energy_above_hull_meV_per_atom": 32, "cohesive_energy_eV_per_atom": 3.85, "band_gap_eV": 1.28, "gap_is_direct": false, "least_direct_gap_eV": 1.72, "density_g_per_cm3": 6.82, "volume_Å3_per_atom": 11.24, "magnetic_order": "none", "dimensions_of_bonding": 2, "is_polar": true, "nearest_neighbours_Å": {"Pd–O": 2.01}, "neighbours": {"Pd": "6 O at 2.01 Å [PdO₆ octahedron, angles 81 to 99°]", "O1": "3 Pd at 2.01 Å", "O2": "3 Pd at 2.01 Å"}, "shortest_distances_of_other_pairs_Å": {"Pd–Pd": 3.05}, "lowest_mixture_of_other_formulas": [{"formula": "Pd2O3", "space_group": "Cmmm", "share_of_atoms": 0.833, "formation_energy_eV_per_atom": -0.553, "structure_is_from": "OQMD"}, {"formula": "O2", "space_group": "C2/m", "share_of_atoms": 0.167, "formation_energy_eV_per_atom": -0.068, "structure_is_from": "the Materials Project"}], "energy_above_that_mixture_meV_per_atom": -2}, "measured": ["Measured on PdO2 (rutile, P42/mnm): density 7.44 g/cm³ (powder, pycnometric)."], "notes_on_the_results": {"notes": ["Through its 6 O, Pd shares edges with 6 Pd.", "The strongest bonds, judged by their lengths, form layers, and the shortest contact between those is O–O at 2.86 Å.", "The crystal lies 32 meV per atom above another structure of this formula, one built by analogy with a form of PtO₂, in space group Pnnm. That structure has a formation energy of −0.506 eV per atom and 10.3 Å³ per atom, and is listed with 6 atoms in its primitive cell. On its own mesh of k-points, that structure's gap is 0.5 eV in r²SCAN+rVV10 (a full calculation, which looks between those k-points, may find it up to 1 eV narrower, or closed).", "No moments survive from a start with parallel spins.", "The band gap is indirect, from a point near k = (0.12, 0, 0) to a point near k = (0.32, 0, 0). The least direct gap lies at a point near k = (0.27, 0, 0). Here k is in the reciprocal axes of the conventional cell."]}, "run_times": {"relaxation_and_ground_state": ["The learned potential PET-MAD, first guess at the structure, which DFT may not use (6 atoms): 11 s on 4 vCPUs (AMD EPYC).", "r²SCAN+rVV10 single point (6 atoms, 192 k-points, spin-polarised): 6 s on 4 vCPUs (AMD EPYC).", "r²SCAN+rVV10 relaxation, 2 runs (6 atoms): 9 s (720 k-points, 2 steps) and 10 s (192 k-points, 8 steps) on 4 vCPUs (AMD EPYC).", "r²SCAN+rVV10 single point with band energies, 3 runs (6 atoms, 192 k-points): from 4 s (bands at 10 k-points) to 8 s (bands at 92 k-points) on 4 vCPUs (AMD EPYC), summing to 19 s.", "Together these used 3.7 vCPU-minutes."]}}